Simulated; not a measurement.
{"formula": "AuGe2", "space_group": "Pnnm", "property": "orbital make-up of the electronic states", "method": {"name": "r²SCAN, with Löwdin's projections of the states", "program": "our DFT code", "known_error": "In our tests on 61 crystals, our DFT code and VASP agreed within 0.05 eV on a centre and 1 point on a share nine times in ten, but another choice of orbitals often changes a share by 10 to 60% of itself, and typically moves a centre by 0.1 eV, or by 0.3 for an early metal's d and 0.7 for a metal's p."}, "notes": ["Our DFT code projects the states on free atoms' orbitals, made orthogonal by Löwdin's method, and our own script averages over energy, so counts and shares are approximate.", "A shell's centre is the mean energy of the middle 80% of its filled states, over all its element's atoms, and its marks are the means around their 10% and 90% points. Its count includes its share of the bonds, so a formally empty shell has one too.", "Energies are from the Fermi level, and states are counted down to −12 eV, or −17 for Ge 4s and Ge 4p. A shell may have gaps between its marks, so its centre is a mean and needn't be a level. Weight in a distant band can pull a mark far out, and the centre too.", "Densities of states are of both spins, and are converged to about 5%, except beside narrow peaks and in dips. Those at the Fermi level are averaged over about 0.1 eV, so beside a steep edge they take in its tail.", "The rest of the states lies in shells that aren't named, such as most elements' outer s, or in no orbital, as between the atoms. Most metals' empty p shells aren't projected on, so their neighbours' counts and shares take in part of that weight.", "These states are calculated without spin–orbit coupling, which would split Au 5d."], "values": {"filled_shells": {"Au 5d": {"electrons_per_atom": 9.4, "centre_eV": -5.63, "lower_mark_eV": -7.1, "upper_mark_eV": -4.3}, "Ge 4s": {"electrons_per_atom": 1.6, "centre_eV": -8.34, "lower_mark_eV": -11.0, "upper_mark_eV": -2.9}, "Ge 4p": {"electrons_per_atom": 2.6, "centre_eV": -3.31, "lower_mark_eV": -8.0, "upper_mark_eV": -0.6}}, "states_at_the_fermi_level_per_eV_per_atom": 0.26, "mean_states_per_eV_per_atom_in_ranges_from_the_fermi_level": {"−1.5 to 0 eV": 0.44, "−0.3 to 0 eV": 0.29, "0 to 0.3 eV": 0.23, "0 to 1.5 eV": 0.29}, "shares_at_the_fermi_level_percent": {"Ge 4p": 79, "Ge 4s": 8, "Au 5d": 6, "the rest": 7}, "states_at_the_fermi_level_per_eV_per_atom_of_its_element": {"Au 5d": 0.048, "Ge 4s": 0.032, "Ge 4p": 0.31}}, "structure": {"cell": {"a": 5.201, "b": 6.435, "c": 3.563}, "sites": [["Au", "2a", 0, 0, 0], ["Ge", "4g", 0.1763, 0.3696, 0]], "relaxed_in": "r²SCAN", "starting_structure": "a calculated one from the Alexandria database"}, "ground_state": {"method": "r²SCAN", "program": "our DFT code", "energy_above_hull_meV_per_atom": 83, "magnetic_order": "none"}, "notes_on_the_results": {"notes": ["Within 1.5 eV of the Fermi level the density of states, per eV and atom and averaged over about 0.1 eV, is highest (0.54) at −1.15 eV. It stays above half of that from −2.23 to −0.08 eV, which reaches beyond those 1.5 eV. Within 1.5 eV of the Fermi level it is lowest (0.22) at +0.70 eV."]}, "run_times": {"this_property": ["Our DFT code, r²SCAN single point with density of states (6 atoms, 420 k-points, 2,340-point k-mesh for the density of states): 17 s on 16 vCPUs (AMD EPYC)."]}}